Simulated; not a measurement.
{"formula": "Sr3SnAs4", "space_group": "Pnma", "property": "orbital make-up of the electronic states", "method": {"name": "r²SCAN+rVV10, with Löwdin's projections of the states", "program": "our DFT code", "known_error": "In our tests on 61 crystals, our DFT code and VASP agreed within 0.05 eV on a centre and 1 point on a share nine times in ten, but another choice of orbitals often changes a share by 10 to 60% of itself, and typically moves a centre by 0.1 eV, or by 0.3 for an early metal's d and 0.7 for a metal's p."}, "notes": ["Our DFT code projects the states on free atoms' orbitals, made orthogonal by Löwdin's method, and our own script averages over energy, so counts and shares are approximate.", "A shell's centre is the mean energy of the middle 80% of its filled states, over all its element's atoms, and its marks are the means around their 10% and 90% points. Its count includes its share of the bonds, so a formally empty shell has one too.", "Energies are from the valence-band top, and states are counted down to −17 eV. A shell may have gaps between its marks, so its centre is a mean and needn't be a level. Weight in a distant band can pull a mark far out, and the centre too.", "The shares of the highest filled and the lowest empty state are means over any states that are degenerate with them. Those within 0.3 eV can differ, since a flatter band nearby can outweigh that state.", "The rest of the states lies in shells that aren't named, such as most elements' outer s, or in no orbital, as between the atoms. Most metals' empty p shells aren't projected on, so their neighbours' counts and shares take in part of that weight.", "The empty d shell of Sr is projected on for the shares, and not for the counts.", "The d shell of Sr is wide enough to take in part of the neighbours' states, so its weight in the filled states can be too high.", "These states are calculated without spin–orbit coupling, which would split Sn 5p."], "caution": "The crystal's structure or ground state is in some doubt; see the notes after the results.", "values": {"filled_shells": {"Sn 5s": {"electrons_per_atom": 1.3, "centre_eV": -8.2, "lower_mark_eV": -11.8, "upper_mark_eV": -4.6}, "Sn 5p": {"electrons_per_atom": 2.4, "centre_eV": null, "lower_mark_eV": null, "upper_mark_eV": -1.7}, "As 4s": {"electrons_per_atom": 1.7, "centre_eV": -10.25, "lower_mark_eV": -12.4, "upper_mark_eV": -5.9}, "As 4p": {"electrons_per_atom": 4.2, "centre_eV": -2.15, "lower_mark_eV": -4.8, "upper_mark_eV": -0.7}}, "shares_within_0.3_eV_of_the_valence_band_top_percent": {"As 4p": 75, "Sr 4d": 16, "Sn 5p": 4, "As 4s": 1, "Sn 5s": 1, "the rest": 3}, "shares_within_0.3_eV_of_the_conduction_band_bottom_percent": {"As 4p": 40, "Sr 4d": 19, "Sn 5s": 19, "Sn 5p": 8, "As 4s": 7, "the rest": 7}, "shares_of_the_highest_filled_state_percent": {"As 4p": 77, "Sr 4d": 15, "Sn 5p": 4, "As 4s": 1, "the rest": 3}, "shares_of_the_lowest_empty_state_percent": {"As 4p": 39, "Sn 5s": 16, "As 4s": 15, "Sr 4d": 8, "Sn 5p": 5, "the rest": 18}}, "structure": {"cell": {"a": 8.546, "b": 10.811, "c": 9.982}, "sites": [["Sr", "4c", 0.156, 0.25, 0.0903], ["Sr", "8d", 0.0514, 0.5536, 0.3102], ["Sn", "4c", 0.265, 0.25, 0.5425], ["As", "4c", 0.0205, 0.25, 0.3897], ["As", "4c", 0.1849, 0.25, 0.7879], ["As", "8d", 0.1304, 0.5327, 0.9603]], "relaxed_in": "r²SCAN+rVV10", "starting_structure": "a calculated one from the Alexandria database"}, "ground_state": {"method": "r²SCAN+rVV10", "program": "our DFT code", "energy_above_hull_meV_per_atom": 83, "magnetic_order": "none"}, "notes_on_the_results": {"notes": ["Part of Sn 5p lies far down, among the s bands, which pull its lower mark down to −10.4 eV, and can pull its centre too, which comes out at −4.56 eV, so neither is given as a value.", "The remaining notes are on the crystal's structure and ground state.", "At its size, the gap in r²SCAN+rVV10 is typically 20 to 40% too narrow, by our tests, and can be under half the real one."]}, "run_times": {"this_property": ["Our DFT code, r²SCAN+rVV10 single point with density of states, 2 runs (32 atoms, 36 k-points, 210-point k-mesh for the density of states): 6.4 to 7.3 min each on 16 vCPUs (Intel Xeon).", "Of these, the runs added for the analysis of the shells (methods run: r²SCAN+rVV10) used 2.0 vCPU-hours.", "Of these, the runs added for the analysis of the band edges (methods run: r²SCAN+rVV10) used 1.7 vCPU-hours.", "A calculation may also rest on runs that weren't added for it."]}}